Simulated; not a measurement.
{"material": "Pm-3m HfIr₃(100) on Fd-3m LaMg₂(100)", "family": "joints between two conductors", "design": {"substrate": "LaMg2", "film": "HfIr3", "fit": 1}, "method": "One abrupt interface between two stoichiometric slabs in vacuum, at 0 K, with the film strained to the substrate. Indices are on the axes of each space group's standard setting. Each crystal was relaxed beforehand in r²SCAN+rVV10 in VASP. The learned potential PET-MAD ranked its faces and endings, and with D3 chose the arrangement, and but for magnetic metals and some other magnets set the film's thinning and inner displacements and each slab's far face, which DFT holds as they are. r²SCAN+rVV10 in our DFT code (PAW, 480 eV, dipole correction) relaxed up to 6 Å on each side of the interface, and the same atoms of each slab alone, for up to three pairs of endings. The values are those of the pair with the highest work of separation less the cost of its two cuts, which is the potential's less what the bare slabs gain in DFT.", "check_against_measurements": {"summary": "The works were compared with published values for 30 pairs. The 6 pairs of solid elements, whose values rest on estimated surface energies, were 0.27 J/m² off (root mean square), but the 24 of a metal on a carbide, nitride or boride, mostly measured as liquid drops and then raised by 28% (the median by which the solid metals' calculated surface energies exceed their liquids' measured surface tensions), were 1.3 J/m² too high on average, and their differences hardly beat predicting none (1.15 against 1.26 J/m²). The work functions of 41 faces, nearly all of elements, were 0.31 eV off, and 0.11 eV too low on average. Works between other compounds, and the distance, are unchecked. About a fifth of the library was added after this comparison: most of its magnets, ordered alloys and semimetals, every crystal of over 24 atoms, and those with Pr, Nd or a noble gas.", "properties": {"work of separation": {"bar": "missed, with an error in a change of 1.18 J/m², against a bar of 0.45 and 1.44 for predicting no change", "least_change_taken_as_resolved": "1.45 J/m²"}, "contact potential": {"bar": "missed, with an error in a change of 0.41 eV, against a bar of 0.30 and 0.82 for predicting no change", "least_change_taken_as_resolved": "0.45 eV"}}}, "warnings": ["Nothing tests how far the two crystals would react in time, or whether this interface could be grown. Other faces, endings or oxygen contents can give very different values."], "substrate": {"formula": "LaMg2", "space_group": "Fd-3m", "lattice_lengths_A": [8.759, 8.759, 8.759], "face": "(100)", "cells_in_the_ending": 1, "outer_planes_before_relaxing": "La, Mg₂ at 1.1 Å, La at 2.2 Å", "on_the_relaxed_bare_face": "each element's outermost atom lies at a depth of 0.0 Å for La and 0.7 Å for Mg", "bare_work_function_eV": 2.96}, "film": {"formula": "HfIr3", "space_group": "Pm-3m", "lattice_lengths_A": [3.926, 3.926, 3.926], "face": "(100)", "cells_in_the_ending": 1, "outer_planes_before_relaxing": "Ir₂, HfIr at 2.0 Å", "on_the_relaxed_bare_face": "each element's outermost atom lies at a depth of 0.0 Å for Ir and 1.9 Å for Hf", "note": "The lattice lengths are the unstrained crystal's, and the bare levels the strained film's.", "bare_work_function_eV": 5.14}, "fit": "5 cells of HfIr₃(100) on 2 of LaMg₂(100), with [02-1] along [001], in 76.7 Å² and 96 atoms; the film is strained by −0.2% and −0.2% in the plane and +0.3% along its normal", "values": {"work_of_separation_J_per_m2": 4.1, "shortest_distance_across_A": 2.58, "contact_potential_eV": 2.17}, "standard_errors": {"work_of_separation_J_per_m2": 0.01, "contact_potential_eV": 0.14, "shortest_distance_across_A": 0.01}, "definitions": {"work_of_separation_J_per_m2": "The energy to part the interface into two relaxed slabs, with the film still strained.", "shortest_distance_across_A": "The shortest distance between an atom of the substrate and one of the film.", "contact_potential_eV": "The film's work function less the substrate's, on the bare faces that join.", "standard_errors": "Rough allowances for tied endings, a field in a slab, charge in r²SCAN's bands or a semimetal's gap on the k-mesh. They aren't statistical, and leave out the method's own error."}, "search": ["the learned potential PET-MAD, with D3's dispersion, relaxed 48 placings of 6 pairs of endings, and has a work of separation of 4.22 J/m² for this one", "LaMg₂ ends, before relaxing and in one cell of its face, in La, Mg₂ at 1.1 Å, La at 2.2 Å", "HfIr₃ ends, before relaxing and in one cell of its face, in Ir₂, HfIr at 2.0 Å"], "other_endings": ["in the same DFT with LaMg₂ ending in Mg, La at 1.1 Å, Mg₂ at 2.2 Å (the cut goes through a plane of Mg₂, and leaves it partly filled, with Mg), which ranks 0.04 J/m² behind: contact potential +1.90 eV and work of separation 4.13 J/m², with a bare work function of 3.23 eV for LaMg₂ and Ir–Mg nearest across (its joined cell's furthest atom, of Mg, moved 2.88 Å; less sure, for a rearranged joined cell and a slab that may have changed form)", "in the same DFT with LaMg₂ ending in Mg₂, La at 1.1 Å, Mg₂ at 2.2 Å, which ranks 0.40 J/m² behind: contact potential +1.61 eV and work of separation 3.71 J/m², with a bare work function of 3.53 eV for LaMg₂ and Ir–Mg nearest across (its joined cell's furthest atom, of Mg, moved 0.54 Å)", "another pair of endings ties with the first, in this ranking or in the potential's alone, so its values could have come first"], "bonding": "shortest distance across 2.58 Å (Ir–La, the film's atom first); contacts within 1.17 times their covalent radii and 0.7 Å of both atoms' shortest: Ir–La 15.6 per nm² at 2.58–3.19 Å, Ir–Mg 20.9 per nm² at 2.60–3.08 Å", "structure": {"cell_A": [[6.193, 6.193, 0.0], [-6.193, 6.193, 0.0], [0.0, 0.0, 35.84]], "symbols": "Mg Mg La Mg Mg La Mg Mg La Mg Mg La Mg Mg La Mg Mg La Mg Mg La Mg Mg La Mg Mg La Mg Mg La Mg Mg La Mg Mg La Hf Ir Ir Ir Hf Ir Ir Ir Hf Ir Ir Ir Hf Ir Ir Ir Hf Ir Ir Ir Hf Ir Ir Ir Hf Ir Ir Ir Hf Ir Ir Ir Hf Ir Ir Ir Hf Ir Ir Ir Hf Ir Ir Ir Hf Ir Ir Ir Hf Ir Ir Ir Hf Ir Ir Ir Hf Ir Ir Ir", "substrate_atoms": 36, "positions_from_the_learned_potential_A": [[-1.54, 6.19, 6.56], [-4.66, 6.2, 6.56], [-0.01, 3.09, 7.6], [-3.1, 7.76, 8.61], [3.09, 4.62, 8.6], [6.19, 6.2, 9.58], [1.55, 3.1, 10.78], [-1.55, 9.29, 10.78], [-3.1, 6.19, 11.84], [0.0, 4.65, 12.93], [-0.0, 1.55, 12.93], [3.08, 3.13, 14.09], [-1.68, 6.29, 14.81], [-4.51, 6.1, 14.81], [0.01, 3.09, 16.51], [-2.84, 8.01, 17.44], [2.77, 4.64, 17.5], [-5.61, 6.53, 17.56], [4.66, 6.19, 6.56], [1.53, 6.2, 6.56], [-0.01, 9.29, 7.6], [3.1, 7.76, 8.61], [-3.1, 4.62, 8.6], [-0.01, 6.2, 9.58], [1.55, 9.29, 10.78], [-1.55, 3.1, 10.78], [3.1, 6.19, 11.84], [0.0, 10.84, 12.93], [0.0, 7.74, 12.93], [3.12, 9.27, 14.09], [4.58, 6.19, 15.03], [1.61, 6.2, 15.03], [0.01, 9.28, 17.06], [3.44, 7.75, 17.51], [-3.35, 4.37, 17.44], [-0.59, 5.83, 17.56], [-0.0, 9.28, 29.28], [1.24, 6.8, 29.28], [1.86, 8.67, 27.36], [-0.62, 7.42, 27.36], [-0.0, 9.29, 25.35], [1.24, 6.81, 25.39], [1.86, 8.67, 23.42], [-0.62, 7.42, 23.4], [-0.0, 9.28, 21.5], [1.24, 6.81, 21.41], [1.87, 8.65, 19.43], [-0.61, 7.56, 19.49], [3.72, 8.05, 29.28], [4.96, 5.56, 29.28], [-0.62, 1.23, 27.36], [3.1, 6.19, 27.36], [3.71, 8.05, 25.35], [4.96, 5.57, 25.39], [-0.61, 1.23, 23.4], [3.1, 6.19, 23.41], [3.69, 8.07, 21.49], [4.96, 5.57, 21.41], [-0.75, 1.3, 19.52], [3.1, 6.19, 19.56], [-1.24, 5.57, 29.28], [0.0, 3.09, 29.28], [0.62, 4.95, 27.36], [-1.85, 3.71, 27.36], [-1.24, 5.57, 25.35], [0.0, 3.09, 25.39], [0.62, 4.95, 23.4], [-1.85, 3.72, 23.41], [-1.23, 5.57, 21.39], [0.0, 3.09, 21.45], [0.76, 4.87, 19.51], [-1.79, 3.68, 19.42], [2.48, 4.33, 29.28], [-2.47, 8.04, 29.28], [-1.86, 9.9, 27.36], [1.86, 2.47, 27.36], [2.48, 4.33, 25.35], [-2.48, 8.05, 25.39], [-1.85, 9.9, 23.42], [1.86, 2.46, 23.41], [2.5, 4.3, 21.49], [-2.5, 8.04, 21.39], [-1.86, 9.92, 19.44], [1.8, 2.5, 19.42], [-4.96, 6.81, 29.28], [-3.71, 4.33, 29.28], [-3.09, 6.19, 27.36], [0.62, 11.14, 27.36], [-4.96, 6.81, 25.35], [-3.72, 4.33, 25.39], [-3.09, 6.19, 23.38], [0.63, 11.15, 23.4], [-4.96, 6.81, 21.4], [-3.69, 4.33, 21.39], [-3.1, 6.19, 19.45], [0.62, 11.01, 19.49]], "relaxed_positions_A": [[-1.54, 6.19, 6.56], [-4.66, 6.2, 6.56], [-0.01, 3.09, 7.6], [-3.1, 7.76, 8.61], [3.09, 4.62, 8.6], [6.19, 6.2, 9.58], [1.55, 3.1, 10.78], [-1.55, 9.29, 10.78], [-3.1, 6.19, 11.84], [0.0, 4.65, 12.93], [0.0, 1.55, 12.93], [3.12, 3.1, 14.13], [-1.66, 6.26, 14.85], [-4.53, 6.13, 14.85], [0.0, 3.09, 16.38], [-2.85, 8.0, 17.54], [2.76, 4.63, 17.59], [-5.62, 6.56, 17.64], [4.66, 6.19, 6.56], [1.53, 6.2, 6.56], [-0.01, 9.29, 7.6], [3.1, 7.76, 8.61], [-3.1, 4.62, 8.6], [-0.01, 6.2, 9.58], [1.55, 9.29, 10.78], [-1.55, 3.1, 10.78], [3.1, 6.19, 11.84], [0.0, 10.84, 12.93], [0.0, 7.74, 12.93], [3.08, 9.28, 14.13], [4.6, 6.2, 15.05], [1.6, 6.18, 15.05], [0.0, 9.28, 17.21], [3.44, 7.75, 17.6], [-3.34, 4.38, 17.54], [-0.57, 5.82, 17.64], [0.0, 9.28, 29.39], [1.25, 6.8, 29.38], [1.86, 8.67, 27.47], [-0.61, 7.42, 27.47], [0.0, 9.29, 25.45], [1.24, 6.81, 25.49], [1.86, 8.67, 23.51], [-0.62, 7.42, 23.5], [0.0, 9.29, 21.6], [1.24, 6.81, 21.5], [1.87, 8.65, 19.55], [-0.61, 7.54, 19.61], [3.72, 8.05, 29.39], [4.96, 5.56, 29.38], [-0.61, 1.23, 27.47], [3.1, 6.19, 27.47], [3.72, 8.05, 25.45], [4.96, 5.57, 25.49], [-0.61, 1.23, 23.51], [3.1, 6.19, 23.52], [3.69, 8.06, 21.62], [4.96, 5.57, 21.5], [-0.75, 1.32, 19.64], [3.1, 6.19, 19.64], [-1.24, 5.57, 29.39], [0.01, 3.09, 29.38], [0.62, 4.95, 27.47], [-1.85, 3.71, 27.47], [-1.24, 5.57, 25.45], [0.0, 3.09, 25.49], [0.62, 4.96, 23.51], [-1.85, 3.72, 23.51], [-1.24, 5.56, 21.52], [0.0, 3.09, 21.56], [0.76, 4.86, 19.64], [-1.81, 3.68, 19.55], [2.48, 4.33, 29.39], [-2.47, 8.04, 29.38], [-1.85, 9.9, 27.47], [1.86, 2.47, 27.47], [2.48, 4.33, 25.45], [-2.47, 8.05, 25.49], [-1.85, 9.9, 23.51], [1.86, 2.46, 23.51], [2.51, 4.31, 21.62], [-2.51, 8.05, 21.48], [-1.87, 9.92, 19.55], [1.82, 2.5, 19.55], [-4.95, 6.81, 29.39], [-3.71, 4.33, 29.38], [-3.09, 6.19, 27.47], [0.63, 11.14, 27.47], [-4.95, 6.81, 25.45], [-3.71, 4.33, 25.49], [-3.09, 6.19, 23.5], [0.63, 11.15, 23.5], [-4.95, 6.81, 21.52], [-3.68, 4.33, 21.48], [-3.09, 6.19, 19.55], [0.62, 11.03, 19.61]], "largest_force_eV_per_A": 0.036}, "run_times": ["structure search with the learned potential PET-MAD and D3 (96 atoms): 222 s on 16 vCPUs (AMD EPYC).", "r²SCAN+rVV10 relaxation of a slab in our DFT code, 7 runs (36 to 96 atoms): 25 to 330 s each on 16 vCPUs (AMD EPYC, Intel Xeon).", "r²SCAN+rVV10 single point of a slab in our DFT code, 7 runs (36 to 96 atoms): 20 to 941 s each on 16 vCPUs (AMD EPYC, Intel Xeon)."]}